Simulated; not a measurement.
{"material": "amorphous SiO₂/largely crystalline HfO₂ with an oxide layer of B, at 3.6×10¹⁴ cations/cm²", "family": "thinner and thicker dipole layers between amorphous silica and largely crystalline hafnia", "design": {"dopant": "B", "codopant": null, "share": 50, "cations": 4}, "added_cations_1e14_per_cm2": {"B": 3.63}, "method": "Learned potentials made this structure. NEP89 quenched the two films, and PET-MAD relaxed them, and then, with every mass set to 25 u, melted the middle of the stack at 5000 K, held it at 3200 K for 4.5 ps, cooled it to 1400 K in 9 ps and then to 100 K, and relaxed it. r²SCAN at 500 eV (PAW, Γ point, dipole correction) then relaxed it for up to 12 steps, towards 0.12 eV/Å. Atoms tagged 0 stayed where the potentials put them, and those tagged 2 moved as one body. The undoped stacks' and crystalline oxides' values were calculated beforehand in the DFT code, with the same PAW files. A threshold shift is the vacuum step of a blank, which is the same stack with a layer of HfO₂, less this stack's. The blank's layer has as many cations as this one. What HSE06 adds to the blank is taken from a blank with eight. No cell was tested for whether bonds still join the silica to the hafnia.", "check_against_measurements": "At this dose the method failed its check. With La, Al and Y, mean shifts from the blank were 0.165 V off, where predicting no shift gives 0.166, though the three came out in the measured order. From the stack with no layer, which wasn't the check's zero, they were 0.05 V off. The measured values were interpolated or scaled from other doses, and the other elements and quantities are unchecked at this one. No measured shift was compared for B.", "limits": "There is no silicon channel, gate metal or fixed charge, and the layer was put at the interface by hand. The potentials have no explicit long-range electrostatics. PET-MAD's energies favour large dipoles more than r²SCAN's do, so it probably exaggerates differences between layers. The slab's free faces can set its gap. The melt's height is fixed by an assumed volume for each oxide, which the added thickness mostly repeats.", "note": "This is one small glass. Its step scatters from glass to glass by 0.6 to 1.2 V, depending on the layer, so only the mean of many is a prediction. A state's shares are as the DFT code divides it among the atoms, and another division would give other shares.", "zero_of_the_shifts": "The blank only adds HfO₂ to HfO₂, which should shift nothing, yet its vacuum step lies 0.21 ± 0.05 V from that of the stack with no layer, for an unknown cause. So the zero of these shifts is unsure by about that much, and those from the blank were mostly more negative than the measured ones. This layer's mean shift is negative from the blank and positive from the stack with no layer, so the calculation doesn't show which way it moves a threshold.", "threshold_shift_of_all_cells_V": {"mean": -0.098, "standard_error": 0.08, "cells": 127, "mean_from_the_stack_with_no_layer": 0.111}, "r2SCAN": {"vacuum_step_hafnia_less_silica_eV": -1.19, "slab_gap_eV": 4.438, "highest_filled_state_shares": {"Si": 0.0, "O": 0.96, "Hf": 0.04, "B": 0.0}, "lowest_empty_state_shares": {"Si": 0.0, "O": 0.39, "Hf": 0.61, "B": 0.0}, "threshold_shift_V": -0.069, "largest_force_left_eV_per_angstrom": 0.116, "dopants": {"B": {"effective_coordination_number": 2.9, "oxygen_bond_angstrom": 1.368, "share_of_its_oxygens_on_Si": 0.25, "share_of_its_oxygens_on_Hf": 0.75}}, "Si_O_Si_bridges": 41, "oxygens_on_one_Si": 14, "O_O_bonds": 0}, "structure_from_the_learned_potentials": {"cell_angstrom": [10.5, 10.5, 28.0], "elements": "Si O Si O O O O O O Si O O O O Si Si O Si O Si O O O O Si O Si Si O O Si O O Si Si Si O O O Si O Si O O O Si Si Si Si O O O O O O O O O O O Si Si O O Si O O Si O O O O O O O Hf Hf O O Hf O O O Hf O O Hf O Hf O O Hf O Hf O O Hf Hf O O Hf O O Hf O O O O Hf Hf Hf O O O O O Hf O Hf O O O O O O O O Hf Hf O O O Hf Hf Hf O O O O O O Hf Hf O B B B O O O O O O B", "tags": "0001010000110101000111100111100111110110010100100001100100011101111000111121211111212121212121111122121121212222111221222221121112212212122212221111111111", "positions_angstrom": [[9.522, 5.212, 6.608], [1.116, 10.161, 7.818], [8.882, 2.516, 6.601], [7.509, 5.118, 15.27], [2.77, 6.05, 5.776], [6.306, 3.184, 13.644], [8.828, 3.955, 5.824], [6.67, 3.954, 9.174], [2.35, 8.626, 5.893], [1.227, 9.735, 6.229], [0.904, 9.618, 15.565], [8.497, 4.338, 12.979], [7.623, 1.512, 6.334], [4.26, 8.512, 10.045], [9.323, 7.994, 6.548], [3.388, 4.524, 9.36], [2.025, 3.406, 5.513], [4.542, 7.228, 9.059], [2.175, 1.933, 7.564], [2.918, 9.42, 10.346], [8.481, 0.704, 10.83], [0.154, 1.132, 9.415], [0.161, 5.313, 12.169], [5.944, 7.46, 8.24], [6.15, 8.318, 6.86], [2.9, 9.507, 11.947], [7.679, 3.82, 14.235], [0.193, 8.082, 9.446], [2.852, 0.432, 9.699], [8.635, 5.38, 7.976], [1.447, 2.0, 6.106], [8.193, 6.676, 11.881], [6.148, 2.206, 11.11], [7.146, 7.79, 12.488], [9.065, 5.273, 11.803], [1.307, 5.846, 11.142], [1.71, 0.561, 5.386], [4.211, 3.173, 9.675], [3.534, 9.833, 14.817], [3.375, 7.465, 6.344], [9.518, 6.581, 5.765], [6.298, 1.858, 12.678], [7.717, 8.217, 6.44], [4.386, 5.778, 9.706], [3.365, 7.484, 7.969], [2.111, 4.739, 6.489], [7.401, 6.795, 15.411], [8.258, 4.146, 8.951], [6.875, 0.624, 7.5], [3.033, 4.495, 7.785], [9.944, 7.774, 8.054], [7.728, 1.04, 12.942], [0.286, 6.642, 10.148], [5.924, 9.937, 6.952], [8.842, 2.826, 8.199], [9.734, 9.211, 10.064], [4.935, 7.755, 5.889], [0.576, 4.932, 6.988], [10.242, 9.147, 5.859], [1.693, 8.607, 9.707], [9.279, 0.17, 9.532], [5.752, 2.682, 9.614], [5.98, 1.523, 8.492], [8.441, 2.746, 15.124], [2.408, 9.847, 16.019], [8.875, 4.471, 10.407], [5.576, 7.575, 12.174], [1.67, 0.915, 8.716], [10.326, 1.927, 6.229], [8.086, 10.448, 8.345], [2.058, 4.666, 10.281], [2.468, 6.695, 11.868], [3.091, 2.54, 14.416], [4.72, 5.298, 15.26], [1.38, 4.583, 22.61], [9.579, 9.088, 16.514], [8.385, 6.028, 21.08], [7.656, 9.274, 12.056], [7.985, 9.154, 17.769], [10.148, 1.829, 18.481], [1.354, 3.147, 18.395], [1.371, 0.737, 18.983], [6.628, 2.192, 20.604], [4.365, 1.175, 15.004], [1.373, 2.14, 22.547], [5.81, 1.492, 16.388], [3.129, 3.436, 22.186], [1.637, 6.332, 18.836], [6.63, 3.442, 22.19], [6.706, 3.899, 17.729], [4.883, 9.834, 22.606], [9.583, 1.142, 14.85], [10.127, 7.435, 20.589], [3.446, 7.646, 18.515], [6.404, 6.797, 16.733], [0.209, 8.06, 17.883], [6.572, 1.897, 18.176], [3.706, 7.914, 12.782], [6.633, 10.162, 20.793], [8.386, 9.84, 22.604], [2.984, 1.819, 18.428], [3.133, 4.906, 20.794], [9.311, 3.451, 17.794], [6.794, 7.878, 18.541], [10.13, 10.162, 20.783], [9.842, 0.777, 16.785], [3.128, 2.185, 20.598], [8.896, 9.825, 14.786], [4.883, 0.777, 21.084], [10.133, 8.689, 22.172], [1.381, 0.774, 21.072], [10.122, 2.189, 20.592], [1.441, 3.844, 15.474], [2.75, 8.881, 17.243], [8.138, 6.2, 18.883], [8.381, 2.147, 22.556], [4.883, 6.025, 21.083], [5.168, 0.883, 13.216], [3.134, 8.688, 22.176], [6.643, 7.44, 20.598], [3.137, 7.434, 20.594], [3.135, 10.158, 20.786], [4.877, 4.586, 22.614], [8.27, 1.126, 18.942], [5.053, 8.749, 18.661], [1.382, 7.392, 22.542], [4.866, 1.206, 18.948], [5.113, 4.98, 17.217], [8.561, 5.12, 17.333], [8.393, 7.396, 22.555], [6.632, 4.913, 20.801], [0.065, 5.726, 17.313], [8.381, 0.781, 21.078], [1.382, 6.02, 21.076], [1.806, 4.611, 17.196], [4.876, 2.143, 22.56], [3.231, 6.206, 16.777], [4.888, 7.393, 22.553], [8.382, 4.591, 22.611], [10.132, 4.907, 20.79], [4.886, 6.119, 18.871], [6.638, 8.69, 22.182], [10.128, 3.436, 22.182], [1.384, 9.834, 22.597], [0.549, 6.818, 18.069], [7.982, 0.091, 11.935], [1.772, 2.756, 14.66], [8.834, 7.104, 16.049], [3.306, 7.125, 14.551], [7.084, 7.621, 14.118], [3.698, 3.619, 17.576], [0.786, 1.922, 14.219], [2.829, 0.886, 16.611], [3.748, 6.226, 15.412]]}, "structure_after_r2SCAN": {"cell_angstrom": [10.5, 10.5, 28.0], "elements": "Si O Si O O O O O O Si O O O O Si Si O Si O Si O O O O Si O Si Si O O Si O O Si Si Si O O O Si O Si O O O Si Si Si Si O O O O O O O O O O O Si Si O O Si O O Si O O O O O O O Hf Hf O O Hf O O O Hf O O Hf O Hf O O Hf O Hf O O Hf Hf O O Hf O O Hf O O O O Hf Hf Hf O O O O O Hf O Hf O O O O O O O O Hf Hf O O O Hf Hf Hf O O O O O O Hf Hf O B B B O O O O O O B", "tags": "0001010000110101000111100111100111110110010100100001100100011101111000111121211111212121212121111122121121212222111221222221121112212212122212221111111111", "positions_angstrom": [[9.522, 5.212, 6.608], [1.116, 10.161, 7.818], [8.882, 2.516, 6.601], [7.511, 4.759, 15.271], [2.77, 6.05, 5.776], [6.342, 2.922, 13.668], [8.828, 3.955, 5.824], [6.67, 3.954, 9.174], [2.35, 8.626, 5.893], [1.227, 9.735, 6.229], [0.868, 9.272, 15.556], [8.53, 4.108, 12.958], [7.623, 1.512, 6.334], [4.286, 8.528, 10.022], [9.323, 7.994, 6.548], [3.384, 4.526, 9.366], [2.025, 3.406, 5.513], [4.542, 7.228, 9.059], [2.175, 1.933, 7.564], [2.923, 9.39, 10.36], [8.429, 0.547, 10.847], [0.139, 1.115, 9.421], [0.128, 5.277, 12.181], [5.944, 7.46, 8.24], [6.15, 8.318, 6.86], [2.864, 9.458, 11.957], [7.754, 3.506, 14.203], [0.215, 8.054, 9.442], [2.839, 0.408, 9.704], [8.635, 5.38, 7.976], [1.447, 2.0, 6.106], [8.07, 6.467, 11.914], [6.12, 2.117, 11.11], [7.058, 7.604, 12.536], [9.039, 5.137, 11.829], [1.286, 5.832, 11.169], [1.71, 0.561, 5.386], [4.216, 3.177, 9.681], [3.489, 9.42, 14.723], [3.375, 7.465, 6.344], [9.518, 6.581, 5.765], [6.253, 1.646, 12.653], [7.717, 8.217, 6.44], [4.384, 5.779, 9.706], [3.365, 7.484, 7.969], [2.111, 4.739, 6.489], [7.371, 6.434, 15.412], [8.258, 4.146, 8.951], [6.875, 0.624, 7.5], [3.033, 4.495, 7.785], [9.944, 7.774, 8.054], [7.645, 0.78, 12.943], [0.276, 6.619, 10.154], [5.924, 9.937, 6.952], [8.842, 2.826, 8.199], [9.766, 9.183, 10.063], [4.935, 7.755, 5.889], [0.576, 4.932, 6.988], [10.242, 9.147, 5.859], [1.718, 8.565, 9.692], [9.278, 0.13, 9.535], [5.753, 2.672, 9.623], [5.98, 1.523, 8.492], [8.566, 2.436, 15.055], [2.388, 9.43, 15.988], [8.902, 4.395, 10.402], [5.464, 7.542, 12.258], [1.67, 0.915, 8.716], [10.326, 1.927, 6.229], [8.086, 10.448, 8.345], [2.062, 4.67, 10.298], [2.407, 6.703, 11.921], [3.133, 2.218, 14.524], [4.675, 4.919, 15.245], [1.315, 4.128, 22.613], [9.522, 8.691, 16.516], [8.32, 5.573, 21.083], [7.649, 9.045, 12.049], [7.926, 8.719, 17.772], [10.088, 1.411, 18.501], [1.282, 2.706, 18.347], [1.328, 0.31, 18.978], [6.563, 1.738, 20.607], [4.368, 0.795, 15.002], [1.308, 1.685, 22.551], [5.803, 1.078, 16.385], [3.064, 2.98, 22.19], [1.563, 5.903, 18.837], [6.565, 2.987, 22.194], [6.622, 3.476, 17.722], [4.818, 9.379, 22.61], [9.632, 0.748, 14.856], [10.062, 6.98, 20.592], [3.38, 7.215, 18.512], [6.381, 6.384, 16.739], [0.169, 7.642, 17.862], [6.528, 1.481, 18.205], [3.619, 7.897, 12.934], [6.568, 9.707, 20.797], [8.321, 9.385, 22.608], [2.934, 1.396, 18.424], [3.068, 4.451, 20.798], [9.196, 3.028, 17.883], [6.727, 7.448, 18.552], [10.065, 9.706, 20.786], [9.789, 0.393, 16.791], [3.063, 1.73, 20.602], [8.866, 9.463, 14.787], [4.818, 0.322, 21.088], [10.068, 8.234, 22.176], [1.316, 0.319, 21.075], [10.057, 1.734, 20.596], [1.401, 3.496, 15.461], [2.749, 8.425, 17.167], [8.072, 5.765, 18.885], [8.316, 1.692, 22.559], [4.818, 5.57, 21.086], [5.104, 0.669, 13.166], [3.07, 8.233, 22.18], [6.578, 6.986, 20.601], [3.072, 6.979, 20.597], [3.07, 9.703, 20.789], [4.812, 4.131, 22.618], [8.208, 0.676, 18.953], [4.985, 8.312, 18.675], [1.318, 6.937, 22.545], [4.813, 0.78, 18.947], [5.046, 4.564, 17.195], [8.484, 4.686, 17.34], [8.328, 6.942, 22.558], [6.567, 4.458, 20.804], [-0.022, 5.29, 17.333], [8.316, 0.326, 21.081], [1.317, 5.565, 21.079], [1.749, 4.211, 17.2], [4.811, 1.688, 22.564], [3.176, 5.789, 16.771], [4.823, 6.938, 22.556], [8.317, 4.136, 22.615], [10.067, 4.452, 20.794], [4.818, 5.696, 18.861], [6.573, 8.235, 22.186], [10.064, 2.982, 22.186], [1.319, 9.379, 22.6], [0.474, 6.39, 18.068], [7.933, -0.13, 11.92], [1.791, 2.394, 14.696], [8.813, 6.752, 16.014], [3.265, 6.766, 14.561], [7.004, 7.301, 14.156], [3.634, 3.208, 17.593], [0.857, 1.514, 14.244], [2.859, 0.436, 16.593], [3.697, 5.846, 15.395]]}, "run_times": ["melt and quench of 2 cells with the learned potential PET-MAD, 64 runs (154 atoms): 2,157 to 5,452 s each on 4 vCPUs (AMD EPYC, Intel Xeon).", "r²SCAN relaxation, 128 runs (154 atoms): 102 to 802 s each on 16 vCPUs (AMD EPYC, Intel Xeon).", "HSE06 single point, 4 runs (154 atoms): 323 to 417 s each on 16 vCPUs (AMD EPYC)."]}